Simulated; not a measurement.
{"film": "amorphous In–Ga oxide (In:Ga = 3:1)", "defect": "one N in place of an O", "series": "N atoms in place of O in amorphous In–Ga oxide (In:Ga = 3:1), from site to site", "method": "Plane-wave PAW DFT in our DFT code, at the one k-point (¼, ¼, ¼) and at the film's own fixed lattice. r²SCAN found the structures, with the middle of a smooth cutoff at 330 eV in the searches and then at 540 eV. HSE06, DD-PBE0 and HISS are single points at those structures, at 510 eV. DD-PBE0 has 1/ε∞ = 0.255 of exact exchange, by the film's calculated ε∞, and HISS is a double range-separated hybrid. An even number of electrons was relaxed without spin, and then tested for a lower magnetic state in r²SCAN, but not in the hybrids. \"HSE06, relaxed\" is no single point, but has each structure converged again in HSE06. At each charge DFT relaxed starting structures about the site. Where a first round of those gave a form of the wanted sort, with an even number of electrons, a learned potential proposed more. The lowest form of that sort was taken, which needn't be the lowest in the cell. Where hops were searched, it then settled, step by step, into any lower minimum that it reaches with its charge kept, either over less than 0.2 eV or, if that minimum is no hop away, by a way no higher than its lowest hop. The film wasn't annealed about it. At −1 it's the ion N³⁻ at the chosen O's site, or within 2.5 Å of it. At 0 that N has one hole, and at +1 it's bonded to a neighbouring O, wherever the two then lie. A lone N with two holes, or one that is bonded to several O, wasn't searched. A single hole counts as trapped if two atoms have at least 0.45 of its spin in r²SCAN, by Hirshfeld's moments. r²SCAN tends to spread a hole, and to distort the film too little about it. It may find none where a hybrid would, and the hybrids' single points may bind one too weakly. That, or a missed form, would make the correlation energy U too low. A formation energy has the Fermi level at the same method's conduction edge, counts N from ½N₂ and O from ½O₂ at rest, and has Kumagai and Oba's correction for a charge's images. A level (q/q′) is the Fermi level at which those charges' lowest forms tie. Unless they say otherwise, levels are counted from the same method's conduction edge in the perfect cell, with its atoms at rest, so a positive one is in the band. The valence edge is that cell's highest filled level, and a level under it means that the holes would rather be in the band. Two charges' forms may lie at different places, and what is calculated from both then includes the energy of that move. The edges are from a 2×2×2 mesh through Γ. Electrons that spread over more than a quarter of the atoms are the band's, and give no value. Atoms' charges and spins, lengths and harmonic wavenumbers are r²SCAN's, the last with all but the defect's own atoms held. A free energy adds the ideal gases, those atoms' modes and an O₂'s spin states, less the chosen O's three modes for each O of the film that those atoms include or replace, and no other change in the film's vibrations or edges. To see whether the glass itself had relaxed, each of r²SCAN's forms was undone and relaxed, which can miss a gain. A form one hop away wasn't, and may include one. It's the end of a hop that was recorded, and others may end lower. In, Ga and Zn count as bonded to O, F or N within 2.65, 2.35 and 2.5 Å, and to Cl within 0.35 more. Two anions are bonded within 2.1 Å, or 2.3 with Cl. A metal's count of O leaves out an added O₂. Its bond to O is broken or made if it passes that length by 0.15 Å on both sides. Coordinates are in Å from the middle of the defect's anions, or from the O that has most of a lone hole, as are a form's distances to the chosen site and to other forms. The film's change leaves out any atom that is added or taken out, with its bonds.", "film's_making": "The film is modelled by 8 cubic, periodic and stoichiometric cells of 180 atoms, with no surface and no hydrogen of their own. A learned potential cooled each from a melt, at 10 K/ps from 1,900 to 700 K, at no pressure. r²SCAN relaxed the cells to zero pressure, though a cube keeps a shear stress of about 1 GPa, and aged them: it put a vacancy (neutral, and +2) or a proton at each O, or a hydride beside each metal atom, relaxed, undid that and relaxed again, and kept any form that was over 0.04 eV lower with no O–O or metal–metal bond. A wider search can still find lower ones. A sputtered or ALD film isn't made so, and its structure may differ.", "known_errors": "At 30 sites of ten such defects in three compositions, r²SCAN's search was repeated with up to twice the starts and other random shakes. Of their 55 forms, 51 kept their energy within 0.05 eV. The other four differed by 0.3 to 0.5 eV (20 to 35% of r²SCAN's mean gap), two each way, so a search can miss a lower form. In cells four times as large, relaxed again in r²SCAN at the lower cutoff and with no new search, 55 formation energies moved by 0.13 eV, and 39 levels by 0.12 (root mean squares; both about 9% of that gap). Those of charged added O, of two holes and of two trapped electrons moved by up to 0.5. At the same structures, 16 r²SCAN levels differed in VASP by 0.04 eV, and 47 formation energies by 0.08 (root mean squares; 3 and 6% of that gap). From each method's conduction edge, 27 two-electron levels of added O, and of N, F or Cl in an O's place, lay on average 0.60 eV higher in r²SCAN than in the RPA with G₀W₀'s edge, and 0.42 higher in HSE06 (20 and 14% of G₀W₀'s gap). DD-PBE0's and HISS's differed from the RPA's by 2 and 4% of it (root mean squares).", "lab_check": "No energy or level of this defect in an amorphous film was compared with a measurement, so those and their trends with composition are unchecked. In crystals, the enthalpies of making Zn₃N₂, GaN and InN from their metals' oxides and N₂, with O₂ given off, were compared with measured ones, at 298 K and with r²SCAN's harmonic modes. HSE06's were 8% too low (0.39 eV for each N; a root mean square), which misses our bar of 0.2 eV, DD-PBE0's 8%, r²SCAN's 6% and HISS's 3%. HSE06's changes between metals were off by 22% of the measured changes, within our bar of 50%. In crystalline ZnO, the (0/−1) level's depth under the conduction edge was compared with a measured optical threshold. HSE06's was 45% too shallow (0.95 eV), which misses our bar of 0.3 eV, r²SCAN's 72%, DD-PBE0's 30% and HISS's 27%, though a threshold can overstate a level's depth. There HSE06 puts most of the neutral form's hole on N, as is observed. The level's change between oxides is unchecked. HSE06's gap of amorphous InGaZnO₄ is 21% under measured ones, and DD-PBE0's and HISS's are 8 to 9% over.", "cell": {"atoms": "In54 Ga18 O108", "side_Å": 13.26, "film's_density_g/cm³": 6.51}, "site": "cell 4, site 170 (In3), an O that was chosen at random, apart from its cell's others", "that_O_in_the_perfect_film": {"its_metals_(and_how_many_O_each_has)": "In at 2.06 Å (5 O), In at 2.07 Å (6 O), In at 2.10 Å (6 O)", "Bader_charge_e": -1.27, "electron's_potential_energy_over_the_mean_at_O_eV": 0.54, "atoms_within_3.5_Å_of_it_xyz": "O 0.00 0.00 0.00; In 1.39 -1.15 -1.00; In -1.02 -1.09 1.43; In -1.46 1.36 -0.65; O -2.74 0.11 0.61; O 2.62 -0.21 1.32; O 1.04 -2.77 0.23; O -2.07 -0.16 -2.15; O -0.55 0.56 2.89; O 0.04 2.56 -1.66; O 2.02 0.33 -2.37; O -0.98 2.97 0.93; O -1.96 -2.68 0.09; O 0.45 -2.07 2.72"}, "cell's_gap_eV": {"r²SCAN": 1.29, "HSE06": 2.25, "DD-PBE0": 2.99, "HISS": 3.19, "HSE06, relaxed": 2.3}, "calculated_static_permittivity_in_the_correction": 15.0, "charges": [{"charge": "+1", "starting_structures": "33", "it_is": "N bonded to an O", "bonds": ["O–N at 1.496 Å"], "its_anions": [{"atom": "O", "its_metals_(and_how_many_O_each_has)": "In at 2.18 Å (5 O), In at 2.58 Å (6 O)", "Bader_charge_e": -0.88}, {"atom": "N", "its_metals_(and_how_many_O_each_has)": "In at 2.11 Å (4 O), In at 2.16 Å (5 O), In at 2.23 Å (5 O)", "Bader_charge_e": -0.85}], "from_the_chosen_site_Å": 1.09, "film's_change": {"furthest_move": "O by 1.39 Å", "move_over_0.5_Å": "5 O, 1 In and 1 Ga", "bonds_broken": "3 In–O and 2 Ga–O", "bonds_made": "2 In–O"}, "atoms_within_3.5_Å_xyz": "O 0.56 0.21 0.44; N -0.56 -0.21 -0.44; In 0.42 -1.52 -1.77; In -1.93 -1.23 0.88; In 2.23 1.55 -0.01; In -2.15 1.18 -1.18; O -1.69 0.37 2.37; In 0.93 -0.94 2.73; In -0.58 2.17 2.04; O -0.54 -2.32 2.12; O 0.32 -3.16 -0.50; O 1.14 0.04 -3.03; O -1.69 2.80 0.34; O 1.32 1.08 2.83; O 1.05 3.08 0.80; O -0.73 2.41 -2.27", "its_own_atoms'_wavenumbers_cm⁻¹": [798, 626, 529, 388, 286, 174], "highest_filled_Kohn–Sham_level,_where_it's_over_the_valence_edge_and_lies_at_the_defect,_from_the_conduction_edge_eV": {"r²SCAN": -0.6, "HSE06": -1.47, "DD-PBE0": -2.21, "HISS": -2.32, "HSE06, relaxed": -1.42}, "formation_energy_eV": {"r²SCAN": 5.06, "HSE06": 5.03, "DD-PBE0": 5.37, "HISS": 5.62, "HSE06, relaxed": 5.1}, "of_which_the_images'_correction_in_r²SCAN_eV": 0.06, "to_add_for_a_free_energy_eV": {"against": "1 bar of N₂ and 0.2 bar of O₂"}}, {"charge": "0", "starting_structures": "7, of which 2 shared their charge with a band, or had no bond to hold it", "its_anions": [{"atom": "N", "its_metals_(and_how_many_O_each_has)": "In at 2.09 Å (4 O), In at 2.11 Å (5 O), In at 2.13 Å (5 O)", "Bader_charge_e": -1.09, "spin": 0.8}], "atoms_with_at_least_0.1_of_the_hole's_spin": [{"atom": "N", "its_metals_(and_how_many_O_each_has)": "In at 2.09 Å (4 O), In at 2.11 Å (5 O), In at 2.13 Å (5 O)", "Bader_charge_e": -1.09, "spin": 0.8, "is_the_defect's_own_atom": true}], "from_the_chosen_site_Å": 0.12, "film's_change": {"furthest_move": "O by 0.15 Å"}, "atoms_within_3.5_Å_xyz": "N 0.00 0.00 0.00; In 1.46 -1.15 -0.96; In -1.03 -1.02 1.53; In -1.44 1.47 -0.55; O -2.74 0.19 0.68; O -1.98 -0.12 -2.04; O 2.61 -0.13 1.37; O 1.16 -2.80 0.26; O -0.50 0.66 2.97; O 0.08 2.67 -1.58; O 2.09 0.39 -2.31; O -1.94 -2.62 0.18; O -0.96 3.07 1.01; O 0.48 -2.00 2.79", "formation_energy_eV": {"r²SCAN": 4.65, "HSE06": 4.63, "DD-PBE0": 4.64, "HISS": 4.67, "HSE06, relaxed": 4.63}}, {"charge": "−1", "starting_structures": "25", "it_is": "a nitride ion", "its_anions": [{"atom": "N", "its_metals_(and_how_many_O_each_has)": "In at 2.06 Å (4 O), In at 2.09 Å (5 O), In at 2.11 Å (5 O)", "Bader_charge_e": -1.45}], "from_the_chosen_site_Å": 0.33, "film's_change": {"furthest_move": "O by 0.79 Å", "move_over_0.5_Å": "1 O", "bonds_broken": "1 Ga–O"}, "atoms_within_3.5_Å_xyz": "N 0.00 0.00 0.00; In 1.11 -1.29 -1.17; In -1.18 -1.22 1.22; In -1.57 1.15 -0.80; O -0.83 0.33 2.84; O -2.99 -0.05 0.42; O 2.65 -0.36 1.44; O -0.15 2.45 -1.90; O 0.89 -3.00 0.06; O -1.17 2.82 0.77; O 1.81 0.14 -2.62; O -2.23 -0.36 -2.31; In -0.03 2.29 2.45; In 3.00 1.46 0.45; O 0.24 -2.28 2.57", "its_own_atoms'_wavenumbers_cm⁻¹": [662, 550, 340], "highest_filled_Kohn–Sham_level,_where_it's_over_the_valence_edge_and_lies_at_the_defect,_from_the_conduction_edge_eV": {"r²SCAN": -0.08, "HSE06": -0.77, "DD-PBE0": -1.49, "HISS": -1.46, "HSE06, relaxed": -0.75}, "formation_energy_eV": {"r²SCAN": 5.06, "HSE06": 4.92, "DD-PBE0": 4.62, "HISS": 4.8, "HSE06, relaxed": 4.86}, "of_which_the_images'_correction_in_r²SCAN_eV": 0.1, "to_add_for_a_free_energy_eV": {"against": "1 bar of N₂ and 0.2 bar of O₂", "100 °C": -0.06}}], "between_the_charges'_forms_in_r²SCAN_Å": {"+1 and 0": 1.2, "+1 and −1": 0.8, "0 and −1": 0.5}, "levels_from_the_conduction_edge_eV": {"(+1/−1)": {"r²SCAN": 0.0, "HSE06": -0.06, "DD-PBE0": -0.38, "HISS": -0.41, "HSE06, relaxed": -0.12}, "(+1/0)": {"r²SCAN": -0.41, "HSE06": -0.4, "DD-PBE0": -0.73, "HISS": -0.95, "HSE06, relaxed": -0.47}, "(0/−1)": {"r²SCAN": 0.41, "HSE06": 0.29, "DD-PBE0": -0.02, "HISS": 0.13, "HSE06, relaxed": 0.23}}, "those_levels_over_the_valence_edge_eV": {"(+1/−1)": {"r²SCAN": 1.3, "HSE06": 2.2, "DD-PBE0": 2.61, "HISS": 2.78, "HSE06, relaxed": 2.18}, "(+1/0)": {"r²SCAN": 0.89, "HSE06": 1.85, "DD-PBE0": 2.26, "HISS": 2.24, "HSE06, relaxed": 1.83}, "(0/−1)": {"r²SCAN": 1.7, "HSE06": 2.54, "DD-PBE0": 2.97, "HISS": 3.32, "HSE06, relaxed": 2.53}}, "correlation_energy_U,_the_second_electron's_level_less_the_first's_eV": {"r²SCAN": 0.82, "HSE06": 0.69, "DD-PBE0": 0.71, "HISS": 1.08, "HSE06, relaxed": 0.7}, "stablest_of_these_charges_at_the_conduction_edge,_before_any_hop": {"r²SCAN": "0", "HSE06": "0", "DD-PBE0": "−1", "HISS": "0", "HSE06, relaxed": "0"}, "those_methods_agree_on_it": false, "formation_energy_of_this_site's_bare_vacancy,_before_any_settling_elsewhere,_by_charge_eV": {"+2": {"r²SCAN": 2.5, "HSE06": 2.55, "DD-PBE0": 3.21, "HISS": 3.66, "HSE06, relaxed": 2.55}, "0": {"r²SCAN": 3.39, "HSE06": 3.2, "DD-PBE0": 3.24, "HISS": 3.74}}, "energy_of_filling_it_from_½N₂,_with_electrons_at_the_conduction_edge_eV": {"from charge 0 to −1": {"r²SCAN": 1.67, "HSE06": 1.72, "DD-PBE0": 1.38, "HISS": 1.06}, "from charge +2 to −1": {"r²SCAN": 2.56, "HSE06": 2.37, "DD-PBE0": 1.4, "HISS": 1.14, "HSE06, relaxed": 2.31}}, "notes": ["At charge −1, in r²SCAN, the highest filled level lies over the conduction edge or within 0.3 eV of it, so in a larger cell the band may take its electrons."], "note_on_the_runs": "A run of rough relaxations has up to four, with the time of all and the steps of the longest.", "run_times": ["rough r²SCAN relaxations of a search, in our DFT code, 32 runs (180 atoms): 134 to 1,802 s each on 4 vCPUs (AMD EPYC, Intel Xeon).", "relaxations with a learned potential, and not DFT, 2 runs (180 atoms): 8 to 9 s each on one shared H100.", "r²SCAN relaxation and single point, in our DFT code, 4 runs (180 atoms): 310 to 455 s each on 8 vCPUs (AMD EPYC, AMD EPYC 9755).", "single points in HSE06, DD-PBE0, HISS, with the search for lower states, in our DFT code, 3 runs (180 atoms): 41 to 127 s each on one H100.", "HSE06 relaxation and single point, in our DFT code, 3 runs (180 atoms): 22 to 47 s each on one H100.", "r²SCAN force constants by finite differences, in our DFT code, 3 runs (180 atoms): 318 to 845 s each on 8 vCPUs (AMD EPYC, AMD EPYC 9755, Intel Xeon).", "the molecule N₂ in each method, with its modes, in our DFT code (2 atoms): 208 s on 8 vCPUs (AMD EPYC 9755).", "the molecule O₂ in each method, in our DFT code (2 atoms): 43 s on one H200.", "rough r²SCAN relaxations of a search, in our DFT code (180 atoms): 8 s on one H200.", "r²SCAN relaxation and single point, in our DFT code (180 atoms): 12 s on one H200.", "single points in HSE06, DD-PBE0, HISS, with the search for lower states, in our DFT code (180 atoms): 41 s on one H200.", "HSE06 relaxation and single point, in our DFT code (180 atoms): 24 s on one H200.", "single points in r²SCAN, HSE06, DD-PBE0, HISS, with the search for lower states, in our DFT code (180 atoms): 150 s on one H200.", "single points in HSE06, with the search for lower states, in our DFT code (180 atoms): 41 s on one H200."]}